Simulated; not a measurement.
{"material": "amorphous SiO₂/largely crystalline HfO₂ with an oxide layer of 50% Ca and 50% Po", "family": "dipole layers between amorphous silica and largely crystalline hafnia", "design": {"dopant": "Ca", "codopant": "Po", "share": 50}, "added_cations_1e14_per_cm2": {"Ca": 3.63, "Po": 3.63}, "method": "Learned potentials made this structure. NEP89 quenched the two films, and PET-MAD relaxed them, and then, with every mass set to 25 u, melted the middle of the stack at 5000 K, held it at 3200 K for 4.5 ps, cooled it to 1400 K in 9 ps and then to 100 K, and relaxed it. r²SCAN at 500 eV (PAW, Γ point, dipole correction) then relaxed it for up to 12 steps, towards 0.12 eV/Å. Atoms tagged 0 stayed where the potentials put them, and those tagged 2 moved as one body. The undoped stacks' and crystalline oxides' values were calculated beforehand in the DFT code, with the same PAW files. A threshold shift is the vacuum step of a blank, which is the same stack with a layer of HfO₂, less this stack's.", "check_against_measurements": "This method missed its check: for six elements, differences between mean shifts were 0.32 V off, where 0.25 was allowed and predicting no change gives 0.44. That supports a large change's direction, and not its size. The other quantities are unchecked. No measured shift was compared for Ca. No measured shift was compared for Po.", "limits": "There is no silicon channel, gate metal or fixed charge, and the layer was put at the interface by hand. The potentials have no explicit long-range electrostatics. PET-MAD's energies favour large dipoles more than r²SCAN's do, so it probably exaggerates differences between layers. The slab's free faces can set its gap. The melt's height is fixed by an assumed volume for each oxide, which the added thickness mostly repeats.", "note": "This is one small glass. Its step scatters from glass to glass by 0.6 to 1.2 V, depending on the layer, so only the mean of many is a prediction. A state's shares are as the DFT code divides it among the atoms, and another division would give other shares.", "zero_of_the_shifts": "The blank only adds HfO₂ to HfO₂, which should shift nothing, yet its vacuum step lies 0.26 ± 0.05 V from that of the stack with no layer, for an unknown cause. So the zero of these shifts is unsure by about that much, and those from the blank were mostly more negative than the measured ones.", "threshold_shift_of_all_cells_V": {"mean": -0.968, "standard_error": 0.074, "cells": 127, "mean_from_the_stack_with_no_layer": -0.707}, "r2SCAN": {"vacuum_step_hafnia_less_silica_eV": -0.196, "slab_gap_eV": 2.453, "highest_filled_state_shares": {"Si": 0.0, "O": 0.95, "Hf": 0.05, "Ca": 0.0, "Po": 0.0}, "lowest_empty_state_shares": {"Si": 0.04, "O": 0.48, "Hf": 0.0, "Ca": 0.0, "Po": 0.48}, "threshold_shift_V": -1.636, "largest_force_left_eV_per_angstrom": 0.073, "dopants": {"Ca": {"effective_coordination_number": 4.67, "oxygen_bond_angstrom": 2.349, "share_of_its_oxygens_on_Si": 0.35, "share_of_its_oxygens_on_Hf": 0.8}, "Po": {"effective_coordination_number": 3.67, "oxygen_bond_angstrom": 2.076, "share_of_its_oxygens_on_Si": 0.6, "share_of_its_oxygens_on_Hf": 0.33}}, "Si_O_Si_bridges": 39, "oxygens_on_one_Si": 19, "O_O_bonds": 0}, "structure_from_the_learned_potentials": {"cell_angstrom": [10.5, 10.5, 29.0], "elements": "Si O O O O Si O Si O O O O O O O O Si O O O O Si Si O Si Si Si Si O O O O O O O O O Si O O O Si Si O O O Si O Si Si Si Si O O Si O O O O O O O Si Si O O Si Si O Si O O Hf O O O Hf O O Hf O Hf Hf Hf O O O Hf Hf Hf O O O O O O O O O O O Hf O Hf Hf O O O Hf Hf O Hf O Hf O O O O O Hf Hf O O O O O Hf O O O O Hf Hf O Hf O O O O O O O Hf Hf O O O O O Ca Po O O Ca O Ca O Po O Ca O O Po Po", "tags": "11111001100110100000000001110111011111111100100110011011011010110000000121211111112121121212121212212222112111111121222221222111221221112222122211111111111111111111", "positions_angstrom": [[1.673, 10.419, 11.512], [2.691, 9.487, 12.295], [6.986, 2.362, 13.335], [3.109, 6.759, 11.545], [3.974, 0.151, 10.192], [8.188, 0.898, 6.746], [1.486, 5.811, 5.097], [8.402, 6.36, 12.581], [0.654, 7.697, 10.776], [5.612, 6.841, 7.093], [10.018, 4.666, 8.356], [8.138, 3.394, 9.863], [4.57, 8.18, 14.133], [2.063, 1.444, 7.717], [8.875, 9.024, 10.251], [3.98, 1.221, 5.768], [5.26, 0.381, 6.339], [0.76, 6.857, 7.412], [5.217, 0.581, 7.939], [10.128, 4.132, 5.85], [8.543, 2.496, 7.072], [6.962, 6.324, 7.892], [1.515, 7.2, 6.006], [6.756, 0.891, 5.934], [4.861, 9.972, 9.048], [1.609, 6.425, 11.065], [9.307, 2.374, 10.439], [7.146, 1.144, 12.232], [9.312, 0.175, 5.771], [0.961, 5.464, 12.202], [8.338, 5.805, 11.045], [3.745, 7.8, 18.394], [3.102, 7.544, 6.22], [7.115, 10.252, 13.014], [2.206, 1.479, 11.902], [2.141, 6.723, 16.749], [6.274, 9.412, 9.665], [7.262, 2.772, 18.872], [1.563, 10.368, 9.888], [10.293, 1.666, 9.313], [6.528, 5.448, 9.216], [5.903, 3.556, 13.081], [1.259, 4.335, 5.81], [4.125, 8.691, 8.354], [1.655, 5.604, 9.664], [7.865, 5.227, 7.026], [2.407, 1.551, 6.086], [0.151, 9.992, 11.964], [0.002, 4.249, 12.722], [0.943, 5.465, 8.233], [9.067, 4.085, 7.105], [7.767, 9.154, 9.079], [7.312, 6.953, 16.146], [0.387, 9.993, 7.636], [9.964, 8.633, 11.383], [8.488, 1.28, 11.322], [1.448, 0.438, 5.39], [9.3, 7.736, 12.577], [5.876, 4.515, 14.351], [7.754, 7.709, 8.325], [0.79, 3.478, 13.886], [8.077, 10.421, 8.091], [7.33, 4.702, 10.42], [8.745, 7.065, 16.925], [0.643, 8.482, 5.453], [5.111, 9.277, 6.014], [0.287, 9.986, 6.013], [4.492, 8.036, 6.898], [2.027, 2.975, 5.353], [0.948, 0.635, 8.637], [1.867, 4.512, 7.313], [5.924, 1.437, 11.196], [8.498, 9.654, 22.365], [3.61, 9.698, 20.255], [4.618, 9.648, 23.851], [3.497, 4.472, 18.342], [2.218, 2.72, 18.47], [3.488, 2.604, 20.185], [6.109, 9.524, 19.358], [2.205, 6.069, 18.663], [8.579, 8.172, 18.136], [5.041, 7.835, 19.892], [0.664, 0.893, 23.462], [2.882, 9.598, 14.277], [7.383, 0.906, 22.082], [8.716, 6.112, 20.258], [2.948, 9.505, 16.41], [5.915, 0.9, 23.475], [7.536, 9.96, 17.788], [3.255, 6.139, 22.371], [1.295, 0.709, 18.594], [1.809, 9.641, 23.889], [2.548, 2.445, 16.369], [4.618, 6.142, 23.852], [3.491, 6.148, 20.311], [1.81, 6.138, 23.89], [1.004, 8.46, 18.77], [7.063, 6.154, 23.903], [1.813, 2.639, 23.888], [0.629, 6.109, 19.847], [4.668, 4.398, 21.887], [0.666, 7.891, 23.466], [4.664, 0.896, 21.89], [0.665, 4.391, 23.465], [2.233, 2.127, 14.474], [9.947, 7.559, 15.939], [4.621, 2.65, 23.844], [9.168, 5.679, 17.576], [5.058, 0.909, 19.831], [9.842, 7.759, 19.806], [1.458, 8.132, 14.389], [10.025, 1.007, 19.678], [9.208, 5.105, 13.355], [9.844, 4.458, 19.29], [9.911, 0.905, 21.878], [1.039, 4.412, 18.042], [9.915, 7.899, 21.882], [4.668, 7.89, 21.893], [9.868, 9.654, 23.836], [5.914, 4.401, 23.477], [8.501, 6.154, 22.371], [9.057, 9.672, 20.273], [7.386, 7.902, 22.085], [7.064, 2.652, 23.897], [7.06, 9.652, 23.894], [9.231, 0.464, 17.942], [4.954, 4.456, 19.722], [0.567, 2.787, 19.768], [2.137, 0.891, 22.074], [9.869, 6.149, 23.844], [8.528, 2.51, 20.151], [8.499, 2.655, 22.366], [3.254, 9.642, 22.372], [5.978, 6.189, 19.568], [2.608, 9.642, 18.412], [6.272, 4.279, 11.61], [9.912, 4.402, 21.881], [2.141, 7.889, 22.081], [7.385, 4.408, 22.086], [2.137, 4.39, 22.076], [6.173, 3.857, 18.11], [9.871, 2.65, 23.838], [5.916, 7.898, 23.48], [3.253, 2.642, 22.367], [6.998, 6.774, 13.202], [8.39, 9.857, 15.813], [4.322, 3.076, 12.798], [8.553, 3.322, 17.966], [3.852, 0.925, 18.28], [7.401, 4.556, 16.329], [7.035, 8.862, 14.632], [10.177, 3.272, 11.477], [1.279, 0.444, 14.592], [0.1, 9.813, 16.205], [6.668, 1.289, 18.266], [4.325, 7.445, 16.323], [3.855, 0.874, 14.351], [4.519, 6.357, 13.08], [5.937, 9.565, 16.35], [4.761, 1.122, 16.337], [6.091, 2.694, 20.174], [3.239, 5.833, 14.55], [4.0, 2.09, 10.923], [1.1, 6.336, 15.095]]}, "structure_after_r2SCAN": {"cell_angstrom": [10.5, 10.5, 29.0], "elements": "Si O O O O Si O Si O O O O O O O O Si O O O O Si Si O Si Si Si Si O O O O O O O O O Si O O O Si Si O O O Si O Si Si Si Si O O Si O O O O O O O Si Si O O Si Si O Si O O Hf O O O Hf O O Hf O Hf Hf Hf O O O Hf Hf Hf O O O O O O O O O O O Hf O Hf Hf O O O Hf Hf O Hf O Hf O O O O O Hf Hf O O O O O Hf O O O O Hf Hf O Hf O O O O O O O Hf Hf O O O O O Ca Po O O Ca O Ca O Po O Ca O O Po Po", "tags": "11111001100110100000000001110111011111111100100110011011011010110000000121211111112121121212121212212222112111111121222221222111221221112222122211111111111111111111", "positions_angstrom": [[1.758, 10.456, 11.473], [2.819, 9.518, 12.149], [6.998, 2.346, 13.335], [3.236, 6.832, 11.359], [4.008, 0.206, 10.169], [8.188, 0.898, 6.746], [1.486, 5.811, 5.097], [8.534, 6.337, 12.484], [0.73, 7.759, 10.695], [5.612, 6.841, 7.093], [10.018, 4.666, 8.356], [8.178, 3.386, 9.808], [4.801, 8.211, 13.895], [2.063, 1.444, 7.717], [8.914, 9.061, 10.228], [3.98, 1.221, 5.768], [5.26, 0.381, 6.339], [0.76, 6.857, 7.412], [5.217, 0.581, 7.939], [10.128, 4.132, 5.85], [8.543, 2.496, 7.072], [6.962, 6.324, 7.892], [1.515, 7.2, 6.006], [6.756, 0.891, 5.934], [4.861, 9.972, 9.048], [1.712, 6.507, 10.987], [9.372, 2.415, 10.412], [7.214, 1.161, 12.208], [9.312, 0.175, 5.771], [1.105, 5.538, 12.142], [8.457, 5.779, 10.947], [4.056, 7.681, 18.137], [3.102, 7.544, 6.22], [7.196, 10.252, 12.928], [2.313, 1.532, 11.822], [2.426, 6.63, 16.524], [6.278, 9.399, 9.66], [7.571, 2.639, 18.659], [1.602, 10.38, 9.856], [10.309, 1.675, 9.278], [6.542, 5.447, 9.216], [5.969, 3.586, 13.072], [1.259, 4.335, 5.81], [4.125, 8.691, 8.354], [1.689, 5.62, 9.629], [7.865, 5.227, 7.026], [2.407, 1.551, 6.086], [0.228, 10.03, 11.929], [0.18, 4.28, 12.626], [0.943, 5.465, 8.233], [9.067, 4.085, 7.105], [7.777, 9.155, 9.079], [7.67, 6.919, 15.9], [0.387, 9.993, 7.636], [10.047, 8.676, 11.332], [8.583, 1.361, 11.353], [1.448, 0.438, 5.39], [9.393, 7.742, 12.506], [6.012, 4.555, 14.314], [7.754, 7.709, 8.325], [1.018, 3.497, 13.74], [8.077, 10.421, 8.091], [7.395, 4.695, 10.382], [9.114, 7.023, 16.661], [0.643, 8.482, 5.453], [5.111, 9.277, 6.014], [0.287, 9.986, 6.013], [4.492, 8.036, 6.898], [2.027, 2.975, 5.353], [0.948, 0.635, 8.637], [1.867, 4.512, 7.313], [6.011, 1.452, 11.139], [8.856, 9.501, 22.11], [3.942, 9.572, 19.996], [4.975, 9.494, 23.596], [3.818, 4.342, 18.102], [2.543, 2.597, 18.236], [3.839, 2.444, 19.919], [6.426, 9.385, 19.124], [2.547, 5.932, 18.416], [8.924, 8.081, 17.898], [5.367, 7.677, 19.632], [1.021, 0.74, 23.207], [3.124, 9.603, 14.132], [7.741, 0.752, 21.827], [9.059, 5.965, 19.978], [3.156, 9.364, 16.178], [6.272, 0.747, 23.22], [7.845, 9.853, 17.611], [3.613, 5.985, 22.116], [1.592, 0.603, 18.261], [2.166, 9.487, 23.634], [2.931, 2.432, 16.142], [4.975, 5.989, 23.598], [3.863, 6.014, 20.049], [2.168, 5.984, 23.635], [1.304, 8.397, 18.562], [7.42, 6.001, 23.648], [2.17, 2.486, 23.634], [0.984, 6.0, 19.603], [5.025, 4.244, 21.633], [1.023, 7.738, 23.211], [5.021, 0.742, 21.635], [1.022, 4.237, 23.21], [2.544, 2.153, 14.271], [10.28, 7.614, 15.684], [4.978, 2.496, 23.59], [9.591, 5.626, 17.243], [5.37, 0.787, 19.583], [10.178, 7.636, 19.564], [1.776, 8.043, 14.06], [10.368, 0.873, 19.464], [9.364, 5.105, 13.26], [10.207, 4.354, 19.072], [10.268, 0.752, 21.623], [1.368, 4.288, 17.803], [10.272, 7.746, 21.628], [5.025, 7.737, 21.638], [10.225, 9.501, 23.581], [6.272, 4.247, 23.222], [8.858, 6.0, 22.116], [9.36, 9.534, 20.012], [7.743, 7.749, 21.83], [7.421, 2.498, 23.642], [7.418, 9.498, 23.64], [9.503, 0.418, 17.739], [5.281, 4.32, 19.47], [0.9, 2.654, 19.531], [2.494, 0.737, 21.819], [10.227, 5.995, 23.589], [8.86, 2.296, 19.892], [8.856, 2.501, 22.112], [3.611, 9.488, 22.117], [6.31, 6.052, 19.202], [2.924, 9.527, 18.18], [6.357, 4.26, 11.577], [10.27, 4.249, 21.627], [2.499, 7.736, 21.826], [7.743, 4.254, 21.832], [2.495, 4.237, 21.821], [6.401, 3.626, 17.828], [10.229, 2.497, 23.583], [6.274, 7.744, 23.225], [3.611, 2.489, 22.112], [7.109, 6.724, 13.047], [8.654, 9.844, 15.615], [4.374, 3.131, 12.757], [8.817, 3.334, 17.798], [4.18, 0.787, 18.002], [7.651, 4.561, 16.215], [7.306, 8.826, 14.498], [10.295, 3.348, 11.362], [1.558, 0.482, 14.428], [0.374, 9.922, 16.106], [6.977, 1.168, 18.035], [4.569, 7.358, 16.059], [4.147, 0.858, 14.145], [4.678, 6.448, 12.836], [6.189, 9.492, 16.142], [5.152, 1.214, 16.114], [6.44, 2.583, 19.965], [3.465, 5.815, 14.278], [4.116, 2.108, 10.873], [1.346, 6.339, 14.9]]}, "run_times": ["melt and quench of 2 cells with the learned potential PET-MAD, 64 runs (164 atoms): 1,978 to 8,835 s each on 4 vCPUs (AMD EPYC, Intel Xeon).", "r²SCAN relaxation, 127 runs (164 atoms): 495 to 2,556 s each on 16 vCPUs (AMD EPYC, Intel Xeon).", "HSE06 single point, 4 runs (164 atoms): 1,406 to 2,789 s each on 16 vCPUs (Intel Xeon)."]}